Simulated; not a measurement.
{"formula": "Tb2Ru2O7", "space_group": "Fd-3m", "property": "vacancy", "of": {"defect": "O vacancy", "site": ["O", "48f", 0.4143, 0.125, 0.125], "charge": 0}, "method": {"name": "r²SCAN supercell, relaxed in a fixed cell", "program": "our DFT code", "known_error": "In 25 pure metals the vacancy's energy was 0.3 eV from the measured one on average and up to 1.1 eV off, and O's in twelve oxides 0.8 eV and up to 1.9; no alloy or metallic compound was checked, and of magnetic compounds only two oxides, whose O vacancies were 0.3 and 0.9 eV too high."}, "notes": ["It is in an antiferromagnetic supercell of 88 atoms that repeats every 10.2 Å.", "The 4f electrons of Tb are held in the core, so a vacancy's electrons or holes can't change their number here. If they do in the real crystal, the vacancy takes less energy.", "In the compound the chemical potential of O is at most its element's, and wherever it is lower, the vacancy costs less by as much.", "Only the neutral defect was calculated, though in a crystal with a gap a charged one may cost less.", "An element's sites are numbered in the order in which the structure lists them.", "The remaining notes are on the crystal's structure and ground state.", "Tb is calculated as trivalent, with its 4f electrons held in the core, so their moment and levels are left out. Its PAW file is pslibrary's, regenerated with an added f projector that was set by agreement with VASP.", "Tb's filled 4f level can really lie above the anions' bands, and narrow the gap greatly.", "r²SCAN can choose the wrong magnetic order, or give one to a crystal that really has none."], "caution": "The crystal's structure or ground state is in some doubt; see the notes after the results.", "values": {"formation_energy_with_its_atom_put_in_its_element_eV": 4.13, "the_same_with_no_atom_moved_eV": 4.69, "element_as": "O₂ molecules", "change_of_net_moment_without_4f_moments_muB": 0.0}, "structure": {"origin_choice": 2, "cell": {"a": 10.173}, "sites": [["Tb", "16c", 0, 0, 0], ["Ru", "16d", 0.5, 0.5, 0.5], ["O", "8a", 0.125, 0.125, 0.125], ["O", "48f", 0.4143, 0.125, 0.125]], "relaxed_in": "r²SCAN", "starting_structure": "a calculated one from the Materials Project"}, "ground_state": {"method": "r²SCAN", "program": "our DFT code", "energy_above_hull_meV_per_atom": 0, "magnetic_order_without_4f_moments": "antiferromagnetic", "kind_of_order_is_decided_in_this_method": false}, "notes_on_the_results": {"notes": ["Of the sites that DFT relaxed, the cheapest is O2.", "Relaxing moves the nearest atoms: 2 Ru by 0.08 Å inwards.", "The crystal's gap in r²SCAN is 0.13 eV, and the vacancy leaves no level deep in it, and no free electrons or holes. Its filled levels lie in the valence band or near it, so any electrons that it frees lie that low, which doesn't rule out a deep donor.", "A learned potential (PET-OMat) gave DFT its first guesses, and found no other low minimum by pushing the atoms around this vacancy. Also relaxed: another O2, 0.03 eV higher (its largest move is Tb's 0.23 Å and its highest filled level lies about 0.2 eV above the valence band); a third O2, 0.08 eV higher (its largest move is Ru's 0.18 Å). A further site was relaxed only with that potential, which puts O1 higher, though it can misrank them.", "The remaining notes are on the crystal's structure and ground state.", "The magnetic order is undecided, since the states that were compared may fill their orbitals differently.", "In its magnetic order, a distortion shifts atoms by up to 0.02 Å, which is averaged out in the structure that is given.", "Without a U, the gap in r²SCAN of a compound with moments on an open d shell can be several times too narrow.", "The ground state leaves out spin–orbit coupling, which is strong on Ru, and can change or remove the moments, and with them the order and any gap."]}, "run_times": {"this_property": ["The learned potential PET-OMat, relaxations of a supercell with a vacancy (87 atoms, 4 defect positions): 55 s on 16 vCPUs (Intel Xeon).", "Our DFT code, r²SCAN relaxation in a fixed cell, 4 runs (16 k-points, spin-polarised): from 68 s (87 atoms, 5 steps) to 2.1 min (87 atoms, 8 steps) on 16 vCPUs (AMD EPYC), summing to 6.9 min.", "Our DFT code, r²SCAN single point, 8 runs (spin-polarised): from 20 s (44 atoms, 32 k-points) to 3.4 min (87 atoms, 36 k-points) on 16 vCPUs, summing to 15 min.", "Together these used 6.1 vCPU-hours.", "Its runs, timed or not, include those on the perfect crystal, but not any shared ones behind its element's energy."]}}